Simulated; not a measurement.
{"formula": "Sr8Bi5S", "space_group": "I-4", "property": "relaxed structure and formation energy", "method": {"name": "r²SCAN+rVV10", "program": "dft"}, "notes": ["A learned potential took the relaxation's first steps, and DFT finished it. No distortion of lower symmetry was looked for, except any that an order of spins or orbitals brings, so the crystal may be unstable against one.", "The hull is built from a list of measured and predicted phases of these elements, in the same method. Most of those were relaxed by a learned potential and then loosely by DFT, which in a few left the potential's cell as it was.", "Without spin–orbit coupling, which lowers free atoms of Tl, Pb, Bi and Po, the cohesive energy is too high.", "The states at the Fermi level are averaged over about 0.1 eV.", "A label such as Sr1 counts that element's sites, in the structure's order.", "The formation energy is relative to fcc Sr (ferromagnetic in r²SCAN+rVV10, unlike the real metal; the moments lower that metal by about 8 meV per Sr atom), rhombohedral Bi and orthorhombic S₈.", "Our list of phases has no other structure of this formula, so none was compared."], "structure": {"cell": {"a": 9.909, "c": 10.099}, "sites": [["Sr", "8g", 0.0646, 0.1949, 0.2973], ["Sr", "8g", 0.0768, 0.3229, 0.9419], ["Bi", "2a", 0, 0, 0], ["Bi", "8g", 0.1261, 0.2512, 0.6206], ["S", "2c", 0, 0.5, 0.25]], "relaxed_in": "r²SCAN+rVV10", "before_relaxation": {"source": "a calculated one from the Alexandria database", "space_group": "I-4", "cell": {"a": 10.023, "c": 10.268}, "sites": [["Sr", "8g", 0.0619, 0.1988, 0.2965], ["Sr", "8g", 0.0775, 0.3214, 0.9378], ["Bi", "2a", 0, 0, 0], ["Bi", "8g", 0.1269, 0.2514, 0.6186], ["S", "2c", 0, 0.5, 0.25]]}}, "values": {"formation_energy_eV_per_atom": -1.268, "energy_above_hull_meV_per_atom": 47, "cohesive_energy_eV_per_atom": 3.51, "band_gap_eV": 0.0, "states_at_fermi_level_per_eV_per_atom": 0.51, "unenhanced_sommerfeld_coefficient_mJ_per_K2_per_mol_of_atoms": 1.19, "density_g_per_cm3": 5.95, "volume_Å3_per_atom": 35.42, "magnetic_order": "none", "formation_energy_with_spin_orbit_eV_per_atom": -1.271, "band_gap_with_spin_orbit_eV": 0.0, "states_at_fermi_level_with_spin_orbit_per_eV_per_atom": 0.39, "dimensions_of_bonding": 3, "is_polar": false, "nearest_neighbours_Å": {"Sr–S": 3.13, "Sr–Bi": 3.31}, "neighbours": {"Sr1": "1 S at 3.13 Å, 5 Bi at 3.31 to 3.77 Å and 2 Sr at 3.81 and 3.85 Å", "Sr2": "5 Bi at 3.33 to 3.53 Å, 1 S at 3.65 Å and 3 Sr (1 at 3.81, 1 at 3.83 and 1 at 3.85 Å)", "Bi1": "8 Sr (4 at 3.34 and 4 at 3.63 Å)", "Bi2": "8 Sr at 3.31 to 3.77 Å", "S": "8 Sr (4 at 3.13 and 4 at 3.65 Å)"}, "lowest_mixture_of_other_formulas": [{"formula": "Sr4Bi3", "space_group": "Pbam", "share_of_atoms": 0.5, "formation_energy_eV_per_atom": -1.121, "structure_is_by_analogy": true}, {"formula": "Sr3Bi2", "space_group": "R-3", "share_of_atoms": 0.357, "formation_energy_eV_per_atom": -1.116, "structure_is_by_analogy": true}, {"formula": "SrS", "space_group": "Fm-3m", "share_of_atoms": 0.143, "formation_energy_eV_per_atom": -2.489, "structure_is_from": "the Materials Project"}], "energy_above_that_mixture_meV_per_atom": 47}, "notes_on_the_results": {"notes": ["The values with spin–orbit coupling rest on a further run, with no atom moved. All the others leave it out. The coupling's change in the states at the Fermi level is only rough, above all near a band's edge, since its tetrahedra aren't corrected for the bands' curvature. The states vary steeply with energy near the Fermi level, so their average can be far from the density at that level itself.", "The Sr₄Bi₃ in the mixture lies 22 meV per atom below a measured form, which is in space group I-43d (COD 4344124).", "The relaxed crystal is itself among the listed phases, one from Alexandria.", "No moments survive from a start with parallel spins.", "Its Fermi level lies about 0.4 eV below a gap of about 1.1 eV, with 1 hole between them for every 14 atoms."], "on_the_method": {"known_error": "On compounds with a large volume per atom in our tests, it missed measured formation enthalpies by 0.06 eV per atom and volumes by 1.7% on average. Its competing phases and elements may have used any of our builds. Put on one zero, their energies agreed within 0.13 meV per atom in nine of ten, but about one magnetic run in fifty ended in another state."}}, "run_times": {"relaxation_and_ground_state": ["The learned potential PET-MAD, first guess at the structure, which DFT may not use (14 atoms): 19 s on 4 vCPUs (Intel Xeon).", "r²SCAN+rVV10 single point, 2 runs (14 atoms): 15 s (4×4×4 k-mesh, light settings) and 26 s (3×3×3 k-mesh, spin-polarised) on 4 vCPUs (AMD EPYC).", "r²SCAN+rVV10 single point (14 atoms, 4×4×4 k-mesh, spin-polarised, light settings): 11 s on 16 vCPUs (AMD EPYC).", "r²SCAN+rVV10 relaxation, 2 runs (14 atoms): 18 s (192 k-points, 2 steps) and 19 s (72 k-points, 6 steps) on 16 vCPUs (AMD EPYC).", "r²SCAN+rVV10 single point with band energies (14 atoms, 96 k-points, bands at 89 k-points): 25 s on 16 vCPUs (AMD EPYC).", "r²SCAN+rVV10 single point with density of states (14 atoms, 32 k-points, 256-point k-mesh for the density of states): 13 s on 16 vCPUs (AMD EPYC).", "r²SCAN+rVV10+SOC single point with density of states (14 atoms, 32 k-points, 256-point k-mesh for the density of states): 53 s on 16 vCPUs (AMD EPYC).", "Together these used 41 vCPU-minutes."]}}